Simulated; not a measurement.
{"formula": "Dy2SnS5", "space_group": "Pbam", "property": "effective masses", "method": {"name": "r²SCAN without spin–orbit coupling or phonons, as the bare bands' conductivity masses, averaged over each edge's carriers at 300 K", "program": "Our DFT code and BoltzTraP2 26.3.1"}, "notes": ["A carrier's mass is the harmonic mean over directions.", "The distance to the next band is the least at one k-point, among the states within 0.1 eV of the edge.", "Real 4f levels, which are left out, can lie within the gap, and then take the place of a band edge.", "Coordinates of k are in the reciprocal axes of the conventional cell.", "The remaining notes are on the crystal's structure and ground state.", "Dy is calculated as trivalent, with its 4f electrons held in the core, so their moment and levels are left out. Its PAW file is pslibrary's, regenerated with an added f projector that was set by agreement with VASP.", "The ground state's values with spin–orbit coupling are our DFT code's without it, plus the changes that VASP finds in r²SCAN, since our DFT code can't add it with our PAW files that hold 4f electrons in the core."], "caution": "Some of these results are doubtful; see the notes after them.", "values": {"electron_mass_mₑ": 0.27, "electron_masses_by_direction_mₑ": {"along c": 0.2, "along b": 0.23, "along a": 0.55}, "electron_density_of_states_mass_mₑ": 0.27, "effective_density_of_conduction_states_at_300_K_per_cm3": 3.5e+18, "conduction_bottom_at": "Γ", "distance_to_the_next_conduction_band_eV": 1.09, "hole_mass_mₑ": 1.0, "hole_masses_by_direction_mₑ": {"along a": 0.59, "along b": 1.6, "along c": 1.8}, "hole_density_of_states_mass_mₑ": 1.7, "effective_density_of_valence_states_at_300_K_per_cm3": 5.5e+19, "valence_top_at": "near k = (0, 0, 0.12)", "distance_to_the_next_valence_band_eV": 0.12}, "structure": {"cell": {"a": 7.737, "b": 11.321, "c": 3.794}, "sites": [["Dy", "4g", 0.0257, 0.3267, 0], ["Sn", "2b", 0, 0, 0.5], ["S", "2d", 0, 0.5, 0.5], ["S", "4g", 0.1681, 0.0978, 0], ["S", "4h", 0.1778, 0.806, 0.5]], "relaxed_in": "r²SCAN", "starting_structure": "a calculated one from the Materials Project"}, "ground_state": {"method": "r²SCAN", "program": "our DFT code", "energy_above_hull_meV_per_atom": 17, "magnetic_order_without_4f_moments": "none"}, "notes_on_the_results": {"notes": ["The gap of these bands, 0.51 eV, is well under HSE06's with spin–orbit coupling, 0.97, so a light band's mass is probably too light.", "The remaining notes are on the crystal's structure and ground state.", "At its size, the gap in r²SCAN is typically 20 to 40% too narrow, by our tests, and can be under half the real one."], "on_the_method": {"known_error": "These bands' gap is far from HSE06's, which our tests don't cover, and a light band's mass can then be off by a factor of two or more."}}, "run_times": {"this_property": ["Our DFT code, r²SCAN single point with band energies, 6 runs (16 atoms, 72 k-points): from 8 s (bands at 40 k-points) to 40 s (bands at 320 k-points) on 16 vCPUs (AMD EPYC), summing to 2.5 min.", "Our DFT code, r²SCAN single point with band energies (16 atoms, 72 k-points, bands at 1 k-point): 20 s on 4 vCPUs (AMD EPYC).", "BoltzTraP2, band interpolation and Boltzmann transport (16 atoms, 3 bands, 579 irreducible k-points): 16 s on 4 vCPUs (AMD EPYC).", "Together these used 43 vCPU-minutes."]}}